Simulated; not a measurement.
{"formula": "YbCd(OH)2Br2", "space_group": "P3m1", "property": "relaxed structure and formation energy", "method": {"name": "r²SCAN+rVV10", "program": "dft", "known_error": "On layered crystals in our tests, it missed measured formation enthalpies by 0.08 eV per atom and volumes by 1.9% on average. Its competing phases and elements may have used any of our builds. Put on one zero, their energies agreed within 0.13 meV per atom in nine of ten, but about one magnetic run in fifty ended in another state."}, "notes": ["A learned potential took the relaxation's first steps, and DFT finished it. No distortion of lower symmetry was looked for, except any that an order of spins or orbitals brings, so the crystal may be unstable against one.", "The values with spin–orbit coupling rest on a further run, with no atom moved and the spins started along c. All the others leave it out.", "The hull is built from a list of measured and predicted phases of these elements, in the same method. Most of those were relaxed by a learned potential and then loosely by DFT, which in a few left the potential's cell as it was.", "The states at the Fermi level are averaged over about 0.1 eV.", "The formation energy leaves out zero-point energy, which matters with so much hydrogen.", "A label such as O1 counts that element's sites, in the structure's order.", "Our list of phases has no other structure of this formula, so none was compared.", "r²SCAN binds trivalent Yb too weakly, by about 0.6 eV for each Yb atom beyond its usual error, and divalent YbCl₂ by 0.4, in our tests against measurement.", "r²SCAN+rVV10 can give a metal moments that are too large, or that the real one lacks, and can choose the wrong order."], "caution": "Some of these results are doubtful; see the notes after them.", "values": {"formation_energy_eV_per_atom": -1.655, "energy_above_hull_meV_per_atom": 67, "cohesive_energy_eV_per_atom": 3.77, "band_gap_eV": 0.0, "states_at_fermi_level_per_eV_per_atom": 0.4, "unenhanced_sommerfeld_coefficient_mJ_per_K2_per_mol_of_atoms": 0.95, "density_g_per_cm3": 5.98, "volume_Å3_per_atom": 16.63, "magnetic_order": "ferromagnetic", "kind_of_order_is_decided_in_this_method": false, "net_moment_μB_per_formula_unit": 0.17, "formation_energy_with_spin_orbit_eV_per_atom": -1.649, "band_gap_with_spin_orbit_eV": 0.0, "states_at_fermi_level_with_spin_orbit_per_eV_per_atom": 0.64, "dimensions_of_bonding": 2, "is_polar": true, "nearest_neighbours_Å": {"O–H": 0.97, "Cd–O": 2.31, "Yb–O": 2.32, "H–Br": 2.68}, "neighbours": {"Yb": "3 O at 2.32 Å and 4 Br (3 at 2.95 and 1 at 3.11 Å)", "Cd": "3 O at 2.31 Å and 3 Br at 2.96 Å [CdO₃Br₃ octahedron, angles 79 to 113°; 1 more Br at 3.35 Å]", "O1": "1 H at 0.97 Å and 3 Yb at 2.32 Å", "O2": "1 H at 0.97 Å and 3 Cd at 2.31 Å", "H1": "1 O at 0.97 Å, facing 3 Br at 2.68 Å (O–H···Br 124°)", "H2": "1 O at 0.97 Å, facing 3 Br at 2.84 Å (O–H···Br 128°)", "Br1": "3 H at 2.68 Å (bonded to other atoms), 3 Cd at 2.96 Å and 1 Yb at 3.11 Å", "Br2": "3 H at 2.84 Å (bonded to other atoms) and 3 Yb at 2.95 Å"}, "shortest_distances_of_other_pairs_Å": {"Yb–Yb": 3.85, "Cd–Cd": 3.85}, "lowest_mixture_of_other_formulas": [{"formula": "YbO(OH)", "space_group": "P2_1/m", "share_of_atoms": 0.5, "formation_energy_eV_per_atom": -2.657, "structure_is_from": "the Materials Project"}, {"formula": "CdBr2", "space_group": "P6_3mc", "share_of_atoms": 0.375, "formation_energy_eV_per_atom": -1.048, "structure_is_from": "the Materials Project"}, {"formula": "H2", "space_group": "I4/mmm", "share_of_atoms": 0.125, "formation_energy_eV_per_atom": -0.004, "structure_is_from": "the Materials Project"}], "energy_above_that_mixture_meV_per_atom": 67}, "structure": {"cell": {"a": 3.852, "c": 10.352}, "sites": [["Yb", "1a", 0, 0, 0], ["Cd", "1b", "1/3", "2/3", 0.4886], ["O", "1c", "2/3", "1/3", 0.0622], ["O", "1c", "2/3", "1/3", 0.5482], ["H", "1c", "2/3", "1/3", 0.1561], ["H", "1c", "2/3", "1/3", 0.642], ["Br", "1a", 0, 0, 0.3004], ["Br", "1b", "1/3", "2/3", 0.8124]], "relaxed_in": "r²SCAN+rVV10", "before_relaxation": {"source": "a calculated one from the Open Quantum Materials Database", "space_group": "P3m1", "cell": {"a": 3.815, "c": 10.364}, "sites": [["Yb", "1a", 0, 0, 0], ["Cd", "1b", "1/3", "2/3", 0.4926], ["O", "1c", "2/3", "1/3", 0.0646], ["O", "1c", "2/3", "1/3", 0.5614], ["H", "1c", "2/3", "1/3", 0.1592], ["H", "1c", "2/3", "1/3", 0.6563], ["Br", "1a", 0, 0, 0.3111], ["Br", "1b", "1/3", "2/3", 0.8106]]}}, "notes_on_the_results": {"notes": ["Another state ties with parallel spins, which are shown by convention.", "Through its 3 O and 4 Br, Yb shares edges with 6 Yb, and corners with 3 Cd. Through its 3 O and 3 Br, Cd shares edges with 6 Cd, and corners with 3 Yb.", "The strongest bonds, judged by their lengths, form layers, and the shortest contact between those is H–Br at 2.84 Å. Between atoms other than H it is Cd–Br at 3.35 Å.", "The formation energy is relative to fcc Yb, hcp Cd, O₂ molecules, H₂ molecules and solid Br₂.", "The magnetic order is undecided, since the lowest states are too close to rank with confidence.", "It has no gap, as the valence and conduction bands overlap, by at least 0.39 eV. r²SCAN puts ytterbium's filled 4f states too high, which often closes a gap, and then makes its magnetic order unreliable. In that functional the crystal's electrons nearly fill whole bands, so the real one may well be a semiconductor.", "Spin–orbit coupling's change in the states at the Fermi level is so large that it may come from a sharp peak in the density of states, and is then unreliable.", "Spin–orbit coupling takes its largest spin moment from 0.18 to 0.12 μB.", "Its moment on Yb probably comes from its 4f states lying too high, since divalent Yb has none."]}, "run_times": {"relaxation_and_ground_state": ["The learned potential PET-MAD, first guess at the structure, which DFT may not use (8 atoms): 16 s on 4 vCPUs (Intel Xeon).", "r²SCAN+rVV10 single point, 7 runs (8 atoms): from 13 s (72 k-points, spin-polarised) to 30 s (144 k-points, spin-polarised, light settings) on 4 vCPUs (Intel Xeon), summing to 2.5 min.", "r²SCAN+rVV10 single point, 5 runs (16 atoms, spin-polarised, light settings): from 12 s (128 k-points) to 18 s (96 k-points) on 16 vCPUs (Intel Xeon), summing to 75 s.", "r²SCAN+rVV10 relaxation, 8 runs (spin-polarised): from 27 s (8 atoms, 960 k-points, 5 steps) to 81 s (8 atoms, 676 k-points, 6 steps) on 16 vCPUs, summing to 6.0 min.", "r²SCAN+rVV10 single point with band energies (8 atoms, 960 k-points, bands at 235 k-points, spin-polarised): 31 s on 16 vCPUs (Intel Xeon).", "r²SCAN+rVV10 single point with density of states (8 atoms, 144 k-points, 1,152-point k-mesh for the density of states, spin-polarised): 16 s on 16 vCPUs (Intel Xeon).", "r²SCAN+rVV10+SOC single point with density of states (8 atoms, 144 k-points, 1,152-point k-mesh for the density of states): 45 s on 16 vCPUs (Intel Xeon).", "Together these used 2.5 vCPU-hours."]}}